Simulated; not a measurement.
{"material": "amorphous Hf₃₇Ti₂₉Si₁₇Y₁₇ oxide", "family": "amorphous high-κ oxides", "design": {"base": "Hf", "second": "Si", "second_percent": 17, "third": "Y", "third_percent": 17, "fourth": "Ti", "fourth_percent": 29, "nitrogen": 0}, "nominal_atomic_percent": {"Hf": 12.69, "O": 65.69, "Si": 5.83, "Ti": 9.95, "Y": 5.83}, "method": "One cell of this glass, which learned potentials quenched from the melt and DFT then relaxed. One cell's values scatter about the glass's. Springs kept the hot anions from pairing. So fast a quench leaves more disorder than a real glass has, and the composition may really crystallise or unmix. VASP then calculated the cells in r²SCAN+rVV10 at one k-point, without spin. A cell counts as relaxed if no force is over 0.15 eV/Å. A learned potential proposes how the ions follow a strain or a field, and directions in which it slides are pinned. That can leave one cell's modulus a fifth too high. The moduli are Voigt's averages, an upper bound. Neighbours are counted within 1.32 times the cation's usual distance to its three nearest anions, and their means are over the cations. The mean bond length averages each kind of bond's median. The formation energy is from the elements' crystals and molecules, whose runs had their own cutoff and k-meshes, with no correction. The electrons' responses are plain r²SCAN's. The spectrum is of independent electrons on a finer mesh, with the empty bands raised by HSE06's shift. Tauc's line is fitted where α is 30,000 to 200,000 per cm, and no gap is given where it ends well below the cells' lowest transitions. The index is at 633 nm, from ε∞ in a finite field, with that spectrum's dispersion.", "check_against_measurements": {"summary": "Against measurements on dense films and bulk glasses of oxides and oxynitrides, this method's mean error, and its root-mean-square error in a change, were: density 1% low and 5% (45 cases); Young's modulus 18% low and 21% (29 cases); index 1% high and 3% (34 cases); dielectric constant κ 3% low and 37% (76 cases); Tauc gap 13% low and 23% (31 cases, and 1 with no value). Over amorphous materials of all sorts, they were 1% high and 2% for 50 bond lengths, and 1% high and 13% for 53 coordination numbers. No formation energy or thermal conductivity was compared.", "properties": {"density": {"bar": "met", "least_change_taken_as_resolved": "12%"}, "Young's modulus": {"bar": "missed, with an error in a change of 21% (23% among films), against a bar of 11% and 64% for predicting no change", "least_change_taken_as_resolved": "26%"}, "refractive index": {"bar": "missed, with an error in a change of 4.1% among films, against a bar of 3.5% and 19% for predicting no change", "least_change_taken_as_resolved": "7%"}, "dielectric constant κ": {"bar": "missed, with an error in a change of 37% (45% among films), against a bar of 15% and 90% for predicting no change", "least_change_taken_as_resolved": "57%"}, "Tauc gap": {"bar": "missed, with an error in a change of 23%, against a bar of 9% and 39% for predicting no change", "least_change_taken_as_resolved": "26%"}, "mean bond length": {"bar": "missed, with an error in a change of 2.7% among films, against a bar of 2% and 22% for predicting no change", "least_change_taken_as_resolved": "4%"}, "mean coordination number": {"bar": "missed, with an error in a change of 13% (15% among films), against a bar of 10% and 69% for predicting no change", "least_change_taken_as_resolved": "17%"}}}, "atoms_in_the_cell": {"Hf": 13, "O": 65, "Si": 5, "Ti": 10, "Y": 6}, "density_g_per_cm3": 6.355, "youngs_modulus_gpa": 140.595, "mean_coordination": 6.059, "mean_bond_length_angstrom": 2.071, "formation_energy_ev_per_atom": -3.525, "bulk_modulus_gpa": 99.468, "shear_modulus_gpa": 55.597, "failures": [], "structure_from_the_learned_potential": {"cubic_cell_side_angstrom": 10.588, "positions_angstrom": {"Hf": [[9.243, 10.182, 0.141], [6.943, 4.522, 2.712], [6.388, 7.221, 10.542], [6.241, 5.827, 5.773], [4.106, 7.77, 7.557], [0.139, 4.984, 3.835], [7.576, 8.122, 2.559], [4.448, 1.128, 7.494], [1.61, 0.776, 9.95], [2.94, 4.095, 2.285], [4.427, 6.888, 3.375], [6.689, 1.01, 2.69], [9.801, 2.51, 1.801]], "O": [[9.555, 3.593, 5.17], [5.941, 2.869, 1.809], [1.985, 8.64, 7.657], [8.446, 9.266, 8.964], [5.263, 5.822, 7.609], [4.364, 9.716, 6.972], [1.128, 8.946, 3.221], [10.53, 9.419, 6.153], [8.364, 0.813, 1.584], [6.945, 9.75, 3.506], [2.561, 5.21, 0.551], [3.589, 2.799, 3.65], [4.832, 8.735, 10.32], [8.254, 1.167, 5.557], [10.164, 1.503, 3.686], [2.237, 10.313, 5.133], [6.365, 4.076, 4.626], [0.34, 7.263, 10.145], [6.642, 6.483, 3.805], [8.438, 3.416, 0.421], [7.945, 2.569, 3.313], [5.671, 1.296, 4.54], [2.568, 0.581, 8.16], [0.356, 3.891, 0.547], [2.976, 7.149, 9.376], [3.307, 7.433, 1.503], [4.2, 5.339, 5.072], [5.275, 0.455, 1.283], [2.219, 5.561, 3.428], [9.612, 8.767, 1.608], [0.119, 10.388, 9.106], [8.018, 6.446, 9.511], [8.65, 3.193, 8.297], [4.772, 5.129, 2.437], [7.99, 6.387, 6.525], [0.445, 1.361, 6.593], [10.017, 7.372, 7.666], [8.094, 8.888, 6.411], [7.55, 6.234, 1.431], [4.947, 5.876, 10.39], [0.083, 6.527, 2.349], [5.38, 3.118, 7.024], [3.453, 2.008, 6.0], [3.127, 2.567, 0.74], [2.852, 7.635, 4.743], [6.246, 3.212, 9.704], [1.037, 3.338, 2.898], [6.44, 0.456, 7.449], [4.713, 1.131, 9.487], [8.035, 1.107, 9.65], [7.404, 8.995, 0.627], [5.619, 7.891, 2.006], [1.083, 2.532, 9.03], [0.796, 5.121, 8.652], [0.313, 6.473, 5.232], [2.649, 6.354, 7.093], [5.3, 7.658, 5.7], [3.819, 9.34, 3.239], [3.48, 3.818, 8.955], [0.135, 1.03, 0.772], [2.635, 10.147, 0.613], [6.199, 8.018, 8.46], [9.231, 8.008, 3.909], [9.124, 4.549, 2.634], [1.466, 4.125, 5.559]], "Si": [[3.463, 6.496, 0.17], [2.476, 9.069, 4.108], [10.465, 8.056, 2.784], [7.87, 2.761, 9.629], [8.968, 2.179, 4.576]], "Ti": [[1.677, 4.028, 9.821], [2.433, 5.749, 5.454], [1.507, 10.235, 6.901], [5.097, 4.213, 8.472], [8.069, 7.588, 8.06], [9.705, 7.85, 5.849], [4.845, 2.84, 5.01], [4.86, 2.148, 0.417], [1.081, 7.102, 8.607], [4.035, 9.325, 1.271]], "Y": [[9.589, 5.668, 0.477], [6.245, 9.773, 5.629], [8.984, 0.248, 7.376], [6.324, 10.127, 9.453], [10.535, 3.506, 7.258], [1.641, 1.983, 4.664]]}}, "structure_relaxed_by_dft": {"cubic_cell_side_angstrom": 10.565, "positions_angstrom": {"Hf": [[9.235, 10.151, 0.13], [6.92, 4.518, 2.687], [6.372, 7.196, 10.516], [6.232, 5.804, 5.753], [4.096, 7.752, 7.518], [0.136, 4.973, 3.818], [7.565, 8.1, 2.55], [4.442, 1.137, 7.469], [1.63, 0.784, 9.928], [2.929, 4.078, 2.281], [4.419, 6.879, 3.386], [6.682, 1.001, 2.687], [9.783, 2.5, 1.79]], "O": [[9.51, 3.596, 5.157], [5.911, 2.859, 1.795], [1.999, 8.614, 7.627], [8.437, 9.251, 8.932], [5.262, 5.821, 7.592], [4.381, 9.698, 6.98], [1.137, 8.93, 3.235], [10.487, 9.395, 6.138], [8.352, 0.801, 1.581], [6.932, 9.724, 3.491], [2.554, 5.184, 0.552], [3.58, 2.771, 3.631], [4.817, 8.704, 10.304], [8.201, 1.144, 5.507], [10.133, 1.512, 3.677], [2.231, 10.3, 5.159], [6.36, 4.062, 4.611], [0.352, 7.279, 10.134], [6.632, 6.462, 3.793], [8.42, 3.414, 0.413], [7.915, 2.577, 3.286], [5.641, 1.294, 4.525], [2.559, 0.594, 8.12], [0.357, 3.877, 0.552], [2.98, 7.138, 9.351], [3.294, 7.41, 1.504], [4.205, 5.32, 5.069], [5.272, 0.434, 1.278], [2.237, 5.553, 3.434], [9.597, 8.75, 1.606], [0.154, 10.36, 9.054], [8.012, 6.43, 9.484], [8.623, 3.152, 8.256], [4.76, 5.119, 2.435], [7.998, 6.4, 6.484], [0.408, 1.381, 6.579], [10.006, 7.37, 7.653], [8.072, 8.876, 6.404], [7.534, 6.212, 1.423], [4.933, 5.841, 10.361], [0.11, 6.512, 2.341], [5.392, 3.137, 7.011], [3.442, 2.06, 6.0], [3.099, 2.537, 0.739], [2.841, 7.618, 4.786], [6.232, 3.185, 9.674], [1.036, 3.334, 2.889], [6.44, 0.484, 7.438], [4.684, 1.118, 9.465], [8.023, 1.09, 9.638], [7.395, 8.959, 0.608], [5.607, 7.872, 1.996], [1.071, 2.53, 9.007], [0.772, 5.123, 8.646], [0.304, 6.447, 5.227], [2.641, 6.312, 7.091], [5.296, 7.639, 5.668], [3.825, 9.288, 3.262], [3.469, 3.799, 8.93], [0.137, 1.026, 0.746], [2.645, 10.135, 0.632], [6.188, 7.997, 8.454], [9.212, 7.975, 3.896], [9.107, 4.547, 2.618], [1.448, 4.108, 5.537]], "Si": [[3.452, 6.473, 0.17], [2.476, 9.051, 4.142], [10.456, 8.04, 2.779], [7.851, 2.743, 9.606], [8.927, 2.182, 4.56]], "Ti": [[1.659, 4.023, 9.795], [2.424, 5.716, 5.451], [1.447, 10.212, 6.922], [5.088, 4.217, 8.458], [8.054, 7.585, 8.047], [9.658, 7.816, 5.836], [4.833, 2.849, 4.991], [4.838, 2.122, 0.422], [1.084, 7.102, 8.587], [4.039, 9.293, 1.288]], "Y": [[9.576, 5.66, 0.474], [6.245, 9.768, 5.612], [8.932, 0.292, 7.357], [6.303, 10.099, 9.435], [10.506, 3.519, 7.23], [1.632, 1.967, 4.66]]}}, "run_times": ["melt and quench on the learned potential PET-MAD-S 1.6 (with VASP's single points, to correct its pressure), 6 runs (99 to 102 atoms): 5,572 to 12,157 s each on 4 vCPUs (AMD EPYC).", "r²SCAN+rVV10 relaxation in VASP, 6 runs (99 to 102 atoms): 360 to 5,003 s each on 16 vCPUs (AMD EPYC).", "r²SCAN response to a field in VASP, 4 runs (102 atoms): 1,474 to 2,103 s each on 16 vCPUs (AMD EPYC).", "r²SCAN+rVV10 force constants in VASP, 4 runs (102 atoms): 378 to 915 s each on 16 vCPUs (AMD EPYC).", "r²SCAN+rVV10 elastic constants in VASP, 6 runs (99 to 102 atoms): 601 to 1,769 s each on 16 vCPUs (AMD EPYC).", "HSE06 levels in VASP, 4 runs (102 atoms): 335 to 439 s each on 16 vCPUs (AMD EPYC).", "r²SCAN optical spectrum in VASP, 4 runs (102 atoms): 791 to 1,376 s each on 16 vCPUs (AMD EPYC)."]}